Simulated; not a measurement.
{"formula": "MoN", "space_group": "P6_3mc", "property": "the elastic constants, and the bulk, shear and Young's moduli, in a hybrid", "method": {"name": "small strains in a hybrid, starting from the crystal as relaxed in r²SCANh", "program": "dft", "run_in": "r²SCANh", "as_run": ["There are no elastic constants in r²SCANh. A strained cell's energy doesn't fit a stress that is linear in the strain, as happens near an instability. That was in r²SCAN at r²SCANh's lattice, where the cells are first relaxed, so none was run in r²SCANh."], "in_general": "The crystal is strained slightly along each independent direction, in the hybrid that relaxed it and its own magnetic order. Each cell's atoms are relaxed on a coarse k-mesh, and r²SCAN's change of stress on a fine one corrects for that, except in a magnetic or correlated insulator, or where a strain nearly closes r²SCAN's gap. The moduli are Hill's means at 0 K. The DFT code relaxes the crystal and each strained cell's atoms, and gives the stresses. Our own scripts combine them and fit the constants."}, "structure": {"cell": {"a": 5.719, "c": 5.62}, "sites": [["Mo", "2a", 0, 0, 0], ["Mo", "6c", 0.4849, 0.5151, 0.0045], ["N", "2b", "1/3", "2/3", 0.7288], ["N", "6c", 0.1668, 0.8332, 0.2609]], "relaxed_in": "r²SCANh", "starting_structure": "a measured one from the Crystallography Open Database"}, "values": {"bulk_modulus_in_GPa": null, "shear_modulus_in_GPa": null, "Young's_modulus_in_GPa": null}, "notes_on_the_results": {"notes": ["There are no elastic constants in r²SCANh. A strained cell's energy doesn't fit a stress that is linear in the strain, as happens near an instability. That was in r²SCAN at r²SCANh's lattice, where the cells are first relaxed, so none was run in r²SCANh."]}, "run_times": {"this_calculation": ["r²SCAN relaxation in a fixed cell for the elastic constants, 5 runs (16 atoms, 10×10×10 k-mesh): from 35 s (5 steps) to 18 min (20 steps) on 16 vCPUs, summing to 30 min."]}}